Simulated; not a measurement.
{"material": "Al on N-terminated diamond(110)", "family": "contacts to diamond", "design": {"semiconductor": "diamond", "face": "(110)", "contact": "Al", "termination": "N"}, "name": "Al on N-terminated diamond(110)", "semiconductor": "diamond", "semiconductor_face": "(110)", "contact": "Al", "contact_structure": "fcc", "contact_space_group": "Fm-3m", "spin": "none, so any magnetic order is left out", "terminating_element": "N", "segregated_element": null, "method": "Periodic cells of alternating semiconductor and contact, each with two interfaces and its own orientation of the contact, which takes the strain. The learned potential PET-MAD chose each cell's endings and arrangement. Our DFT code then relaxed all but the semiconductor's middle in r²SCAN (PAW, 480 eV). A barrier joins r²SCAN's Fermi level to the bulk's HSE06 band edges through the electrostatic potential in that middle, with spin–orbit coupling in the valence edge. It and the interface energy are means of the cell's two interfaces. The interface energy is against the bulk semiconductor and the strained contact, whose strain energy is the learned potential's, at the chemical potentials given, which are in the middle of any range that is left free, and against the pure element for any added atoms. That with no reservoir has each cell at the potentials that favour it least, of those that the two crystals allow. A relaxation has settled once its forces are under 0.12 eV/Å and the next step promises under 0.03 eV, or once they are under 0.35 eV/Å and two steps have gained under 0.03 eV.", "check_against_measurements": {"summary": "This method failed its comparison with measurements on such contacts. Against published hole barriers of 38 contacts on bare or terminated diamond, it was 0.62 eV off (root mean square), and 0.31 eV too high on average. The difference between two contacts or terminations was 0.66 eV off, which ties with the 0.67 eV of predicting none. Compounds and interface energies are unchecked. That comparison came before terminated faces were made to keep their order, and a rerun of most of those cases was no better. The calculated gap is 5.30 eV, against a measured 5.47 (as quoted by Baumann and Nemanich, Journal of Applied Physics 83, 2072, 1998). So these values are this method's, and aren't known to be a real contact's.", "properties": {}}, "notes": ["with one cell, the barrier is that of the arrangement found, and another search could give a different one", "every interface is clean and at 0 K; the search lets the outer 3 to 4 Å of each crystal mix, which for a reactive metal can take up most or all of the contact, as that may be only 11 Å thick", "the search is short and can miss the lowest arrangement, and the barriers have no image lowering or band bending", "the k-mesh is shifted to leave out the zone's centre, so states at a band's very edge aren't sampled; a negative barrier means that the Fermi level lies in the band, and its size is rough", "VASP supplied the band edges' small steps from the k-mesh to the true extrema, and the spin–orbit shift", "each face has one terminating atom for each of its outer atoms, and the search favoured arrangements that keep that layer on it under the contact"], "electron_barrier_eV": 3.69, "hole_barrier_eV": 1.6, "hse06_band_gap_eV": 5.3, "interface_energy_J_per_m2": 3.95, "interface_energy_with_no_reservoir_J_per_m2": 3.95, "values_are": "means over the cells", "cells_without_a_result": 0, "barrier_standard_error_eV": 0.17, "barrier_standard_error_is": "from the 0.17 eV by which such a contact's cells usually scatter", "chemical_potentials_against_the_elements_eV": {"C": 0.0, "Al": 0.0}, "cells": [{"contact_face": "(100)", "contact_strains_percent": [-0.3, -6.0], "area_angstrom2": 44.8, "formula": "C160Al38N20", "electron_barrier_eV": 3.69, "hole_barrier_eV": 1.6, "interface_energy_J_per_m2": 3.95, "k_mesh": [4, 4, 1], "largest_force_eV_per_angstrom": 0.252, "relaxation_settled": true, "thickest_mixed_layer_angstrom": 0.0, "contact_atoms": 38, "contact_atoms_over_3.6_angstrom_from_the_semiconductors": 30, "structure_from_the_learned_potential": {"lattice_angstrom": [[-5.035, 3.561, 0.0], [-2.518, -7.121, 0.0], [-1.275, -1.737, 36.446]], "species": ["Al", "Al", "Al", "Al", "Al", "Al", "Al", "Al", "Al", "Al", "N", "N", "N", "N", "N", "N", "N", "N", "N", "N", "C", "C", "C", "C", "C", "C", "C", "C", "C", "C", "C", "C", "C", "C", "C", "C", "C", "C", "C", "C", "C", "C", "C", "C", "C", "C", "C", "C", "C", "C", "C", "C", "C", "C", "C", "C", "C", "C", "C", "C", "C", "C", "C", "C", "C", "C", "C", "C", "C", "C", "C", "C", "C", "C", "C", "C", "C", "C", "C", "C", "C", "C", "C", "C", "C", "C", "C", "C", "C", "C", "C", "C", "C", "C", "C", "C", "C", "C", "C", "C", "C", "C", "C", "C", "C", "C", "C", "C", "C", "C", "C", "C", "C", "C", "C", "C", "C", "C", "C", "C", "C", "C", "C", "C", "C", "C", "C", "C", "C", "C", "C", "C", "C", "C", "C", "C", "C", "C", "C", "C", "C", "C", "C", "C", "C", "C", "C", "C", "C", "C", "C", "C", "C", "C", "C", "C", "C", "C", "C", "C", "C", "C", "C", "C", "C", "C", "C", "C", "C", "C", "C", "C", "C", "C", "C", "C", "C", "C", "C", "C", "N", "N", "N", "N", "N", "N", "N", "N", "N", "N", "Al", "Al", "Al", "Al", "Al", "Al", "Al", "Al", "Al", "Al", "Al", "Al", "Al", "Al", "Al", "Al", "Al", "Al", "Al", "Al", "Al", "Al", "Al", "Al", "Al", "Al", "Al", "Al"], "cartesian_positions_angstrom": [[-3.428, 1.545, -14.253], [-5.943, 0.398, -14.175], [-7.228, -3.181, -14.166], [-4.683, -2.001, -14.088], [-2.173, -0.794, -14.044], [-3.446, -4.371, -14.048], [-5.609, -3.832, -12.078], [-6.63, -1.135, -12.012], [-0.657, -1.436, -11.861], [-3.665, 0.092, -11.852], [-3.92, 1.799, -11.225], [-5.024, -0.836, -11.124], [-6.72, -2.605, -10.76], [-4.573, -3.648, -10.642], [-0.25, 0.114, -10.577], [-3.583, -2.76, -10.576], [-2.418, -0.123, -10.559], [-2.333, -3.482, -10.54], [-1.323, -2.53, -10.525], [-1.424, 0.864, -10.523], [-5.027, -1.106, -9.701], [-3.8, 1.976, -9.668], [-6.336, -1.874, -9.471], [-4.968, -4.395, -9.451], [-3.72, -1.857, -9.419], [-5.084, 2.742, -9.384], [-2.463, -4.47, -9.368], [-2.507, -0.9, -9.365], [-3.811, -5.349, -9.367], [-1.276, -1.767, -9.342], [-3.794, 0.898, -8.302], [-5.028, -0.01, -8.291], [-6.296, -2.693, -8.18], [-2.54, 0.021, -8.176], [-5.021, -3.558, -8.174], [-1.243, -2.69, -8.154], [-3.757, -2.682, -8.145], [-0.012, 0.006, -8.131], [-2.504, -3.585, -8.134], [-3.783, -6.22, -8.125], [-5.018, -0.89, -6.969], [-3.792, 1.786, -6.97], [-6.28, -1.776, -6.928], [-5.043, -4.454, -6.923], [-3.77, -1.78, -6.91], [-2.526, -0.877, -6.909], [-1.259, -1.788, -6.9], [-5.045, 2.667, -6.899], [-2.51, -4.458, -6.889], [-3.783, -5.338, -6.888], [-5.032, 0.004, -5.685], [-3.78, 0.892, -5.688], [-6.288, -2.669, -5.661], [-1.258, -2.669, -5.652], [-5.04, -3.564, -5.663], [-2.524, 0.001, -5.655], [-3.779, -2.672, -5.653], [-2.513, -3.56, -5.646], [-7.552, -3.557, -5.65], [-1.265, 0.891, -5.645], [-5.033, -0.889, -4.412], [-3.777, 1.781, -4.411], [-2.518, -0.889, -4.403], [-6.29, -1.779, -4.405], [-5.037, -4.45, -4.406], [-3.776, -1.78, -4.4], [-1.257, -1.781, -4.4], [-2.515, -4.451, -4.398], [-5.034, 2.672, -4.399], [-3.777, -5.341, -4.395], [-2.518, 0.0, -3.147], [-3.777, -2.67, -3.147], [-5.036, -3.561, -3.147], [-3.777, 0.89, -3.147], [0.0, 0.0, -3.147], [-1.259, -2.67, -3.147], [-2.518, -3.561, -3.147], [-1.259, 0.89, -3.147], [-5.036, 0.0, -3.147], [-6.294, -2.67, -3.147], [-3.777, -5.341, -1.888], [-2.518, -0.89, -1.888], [-3.777, -1.78, -1.888], [-5.036, -4.451, -1.888], [-6.294, -1.78, -1.888], [-5.036, 2.67, -1.888], [-1.259, -1.78, -1.888], [-2.518, -4.451, -1.888], [-3.777, 1.78, -1.888], [-5.036, -0.89, -1.888], [-2.518, -3.561, -0.629], [-1.259, 0.89, -0.629], [-2.518, 0.0, -0.629], [-3.777, -2.67, -0.629], [-5.036, 0.0, -0.629], [-6.294, -2.67, -0.629], [0.0, 0.0, -0.629], [-1.259, -2.67, -0.629], [-5.036, -3.561, -0.629], [-3.777, 0.89, -0.629], [-1.259, -1.78, 0.629], [-2.518, -4.451, 0.629], [-3.777, -5.341, 0.629], [-2.518, -0.89, 0.629], [-3.777, 1.78, 0.629], [-5.036, -0.89, 0.629], [-6.294, -1.78, 0.629], [-5.036, 2.67, 0.629], [-3.777, -1.78, 0.629], [-5.036, -4.451, 0.629], [0.0, 0.0, 1.888], [-1.259, -2.67, 1.888], [-2.518, -3.561, 1.888], [-1.259, 0.89, 1.888], [-5.036, -3.561, 1.888], [-3.777, 0.89, 1.888], [-5.036, 0.0, 1.888], [-6.294, -2.67, 1.888], [-2.518, 0.0, 1.888], [-3.777, -2.67, 1.888], [-6.294, -1.78, 3.147], [-5.036, 2.67, 3.147], [-1.259, -1.78, 3.147], [-2.518, -4.451, 3.147], [-3.777, -1.78, 3.147], [-5.036, -4.451, 3.147], [-3.777, 1.78, 3.147], [-5.036, -0.89, 3.147], [-3.777, -5.341, 3.147], [-2.518, -0.89, 3.147], [-2.517, -3.562, 4.4], [-2.52, 0.002, 4.394], [-5.037, -3.562, 4.401], [-1.259, 0.892, 4.397], [-1.258, -2.67, 4.401], [-2.517, -7.119, 4.404], [-3.779, -2.67, 4.402], [-3.78, 0.89, 4.404], [-5.038, -0.0, 4.413], [-6.294, -2.671, 4.415], [-2.52, -0.892, 5.638], [-2.518, -4.45, 5.653], [-3.776, -5.34, 5.648], [-1.256, -1.779, 5.653], [-5.039, -4.449, 5.657], [-3.781, -1.78, 5.657], [-3.78, 1.777, 5.661], [-5.028, 2.67, 5.659], [-6.297, -1.78, 5.687], [-5.043, -0.898, 5.683], [-2.524, 0.002, 6.879], [-1.254, 0.883, 6.889], [-3.784, -2.663, 6.907], [-1.258, -2.675, 6.902], [-2.512, -3.565, 6.899], [-5.031, -3.555, 6.911], [-3.787, 0.884, 6.921], [-7.547, -3.563, 6.928], [-5.048, -0.004, 6.964], [-6.287, -2.676, 6.968], [-2.531, -0.87, 8.121], [-3.76, -5.357, 8.128], [-1.278, -1.763, 8.125], [-5.016, -4.458, 8.143], [-2.494, -4.468, 8.154], [-3.758, 1.783, 8.169], [-3.803, -1.755, 8.164], [-5.035, 2.643, 8.18], [-6.286, -1.794, 8.285], [-5.058, -0.882, 8.301], [-2.535, -3.536, 9.335], [-3.719, -6.241, 9.363], [-3.768, -2.67, 9.358], [-2.549, -0.001, 9.364], [-1.305, -2.59, 9.375], [-4.977, -3.634, 9.418], [-3.704, 0.953, 9.452], [-0.044, -0.089, 9.466], [-5.056, 0.205, 9.661], [-6.286, -2.89, 9.7], [-2.578, -4.311, 10.512], [-2.68, -0.913, 10.517], [-3.589, -5.258, 10.535], [-3.67, -1.9, 10.555], [-4.837, -4.54, 10.574], [-1.509, -1.661, 10.572], [-3.308, 1.695, 10.642], [-0.424, -0.825, 10.756], [-6.281, -2.624, 11.122], [-5.177, 0.025, 11.22], [-4.923, -1.685, 11.844], [-1.918, -3.215, 11.851], [-2.848, -6.474, 12.007], [-4.354, 1.517, 12.067], [-2.204, 1.01, 14.029], [-3.439, -2.535, 14.031], [-5.954, -3.74, 14.076], [-0.944, -1.359, 14.147], [-2.178, -4.904, 14.151], [-4.702, -0.197, 14.241], [-5.35, -1.981, 16.18], [-4.068, -4.322, 16.089], [-0.321, 0.42, 16.151], [-4.061, 1.632, 16.169], [-2.83, -0.772, 16.135], [-1.565, -3.133, 16.172], [-5.958, -3.739, 18.216], [-2.181, 1.017, 18.218], [-0.915, -1.357, 18.216], [-4.704, -0.182, 18.216], [-3.444, -2.555, 18.216], [-2.199, -4.925, 18.215], [-4.06, 1.631, 20.267], [-2.83, -0.774, 20.296], [-1.564, -3.132, 20.26], [-5.348, -1.979, 20.254], [-4.068, -4.32, 20.34], [-0.319, 0.42, 20.281]]}, "structure_relaxed_in_r2scan": {"lattice_angstrom": [[-5.035, 3.561, 0.0], [-2.518, -7.121, 0.0], [-1.23, -1.776, 36.632]], "species": ["Al", "Al", "Al", "Al", "Al", "Al", "Al", "Al", "Al", "Al", "N", "N", "N", "N", "N", "N", "N", "N", "N", "N", "C", "C", "C", "C", "C", "C", "C", "C", "C", "C", "C", "C", "C", "C", "C", "C", "C", "C", "C", "C", "C", "C", "C", "C", "C", "C", "C", "C", "C", "C", "C", "C", "C", "C", "C", "C", "C", "C", "C", "C", "C", "C", "C", "C", "C", "C", "C", "C", "C", "C", "C", "C", "C", "C", "C", "C", "C", "C", "C", "C", "C", "C", "C", "C", "C", "C", "C", "C", "C", "C", "C", "C", "C", "C", "C", "C", "C", "C", "C", "C", "C", "C", "C", "C", "C", "C", "C", "C", "C", "C", "C", "C", "C", "C", "C", "C", "C", "C", "C", "C", "C", "C", "C", "C", "C", "C", "C", "C", "C", "C", "C", "C", "C", "C", "C", "C", "C", "C", "C", "C", "C", "C", "C", "C", "C", "C", "C", "C", "C", "C", "C", "C", "C", "C", "C", "C", "C", "C", "C", "C", "C", "C", "C", "C", "C", "C", "C", "C", "C", "C", "C", "C", "C", "C", "C", "C", "C", "C", "C", "C", "N", "N", "N", "N", "N", "N", "N", "N", "N", "N", "Al", "Al", "Al", "Al", "Al", "Al", "Al", "Al", "Al", "Al", "Al", "Al", "Al", "Al", "Al", "Al", "Al", "Al", "Al", "Al", "Al", "Al", "Al", "Al", "Al", "Al", "Al", "Al"], "cartesian_positions_angstrom": [[-3.518, 1.614, -14.237], [-6.023, 0.449, -14.138], [-7.353, -3.151, -14.079], [-4.79, -1.953, -14.063], [-2.278, -0.761, -14.084], [-3.53, -4.307, -14.022], [-5.662, -3.812, -12.023], [-6.645, -1.122, -11.997], [-0.67, -1.439, -11.884], [-3.676, 0.083, -11.848], [-3.924, 1.789, -11.19], [-5.043, -0.819, -11.11], [-6.738, -2.595, -10.748], [-4.557, -3.66, -10.653], [-0.257, 0.109, -10.576], [-3.566, -2.753, -10.595], [-2.412, -0.123, -10.559], [-2.342, -3.486, -10.545], [-1.312, -2.536, -10.512], [-1.42, 0.867, -10.528], [-5.032, -1.109, -9.687], [-3.791, 1.984, -9.661], [-6.348, -1.866, -9.463], [-4.958, -4.386, -9.458], [-3.72, -1.857, -9.425], [-5.08, 2.746, -9.383], [-2.474, -4.453, -9.366], [-2.506, -0.902, -9.368], [-3.811, -5.351, -9.364], [-1.274, -1.767, -9.336], [-3.792, 0.898, -8.302], [-5.028, -0.015, -8.292], [-6.298, -2.698, -8.182], [-2.543, 0.014, -8.17], [-5.022, -3.558, -8.173], [-1.236, -2.69, -8.152], [-3.762, -2.681, -8.146], [-0.015, 0.011, -8.133], [-2.503, -3.573, -8.131], [-3.789, -6.223, -8.128], [-5.028, -0.893, -6.969], [-3.784, 1.787, -6.97], [-6.288, -1.782, -6.935], [-5.037, -4.452, -6.923], [-3.774, -1.777, -6.916], [-2.526, -0.885, -6.908], [-1.252, -1.785, -6.905], [-5.037, 2.668, -6.907], [-2.512, -4.458, -6.895], [-3.78, -5.341, -6.893], [-5.034, 0.003, -5.69], [-3.779, 0.885, -5.692], [-6.289, -2.67, -5.666], [-1.258, -2.67, -5.656], [-5.039, -3.562, -5.661], [-2.52, 0.001, -5.659], [-3.776, -2.675, -5.664], [-2.513, -3.563, -5.65], [-7.55, -3.56, -5.656], [-1.261, 0.888, -5.65], [-5.034, -0.888, -4.417], [-3.777, 1.777, -4.418], [-2.522, -0.893, -4.404], [-6.291, -1.779, -4.408], [-5.038, -4.452, -4.405], [-3.781, -1.785, -4.408], [-1.255, -1.779, -4.402], [-2.518, -4.452, -4.399], [-5.031, 2.672, -4.402], [-3.779, -5.342, -4.4], [-2.518, 0.0, -3.147], [-3.777, -2.67, -3.147], [-5.036, -3.561, -3.147], [-3.777, 0.89, -3.147], [0.0, 0.0, -3.147], [-1.259, -2.67, -3.147], [-2.518, -3.561, -3.147], [-1.259, 0.89, -3.147], [-5.036, 0.0, -3.147], [-6.294, -2.67, -3.147], [-3.777, -5.341, -1.888], [-2.518, -0.89, -1.888], [-3.777, -1.78, -1.888], [-5.036, -4.451, -1.888], [-6.294, -1.78, -1.888], [-5.036, 2.67, -1.888], [-1.259, -1.78, -1.888], [-2.518, -4.451, -1.888], [-3.777, 1.78, -1.888], [-5.036, -0.89, -1.888], [-2.518, -3.561, -0.629], [-1.259, 0.89, -0.629], [-2.518, 0.0, -0.629], [-3.777, -2.67, -0.629], [-5.036, 0.0, -0.629], [-6.294, -2.67, -0.629], [0.0, 0.0, -0.629], [-1.259, -2.67, -0.629], [-5.036, -3.561, -0.629], [-3.777, 0.89, -0.629], [-1.259, -1.78, 0.629], [-2.518, -4.451, 0.629], [-3.777, -5.341, 0.629], [-2.518, -0.89, 0.629], [-3.777, 1.78, 0.629], [-5.036, -0.89, 0.629], [-6.294, -1.78, 0.629], [-5.036, 2.67, 0.629], [-3.777, -1.78, 0.629], [-5.036, -4.451, 0.629], [0.0, 0.0, 1.888], [-1.259, -2.67, 1.888], [-2.518, -3.561, 1.888], [-1.259, 0.89, 1.888], [-5.036, -3.561, 1.888], [-3.777, 0.89, 1.888], [-5.036, 0.0, 1.888], [-6.294, -2.67, 1.888], [-2.518, 0.0, 1.888], [-3.777, -2.67, 1.888], [-6.294, -1.78, 3.147], [-5.036, 2.67, 3.147], [-1.259, -1.78, 3.147], [-2.518, -4.451, 3.147], [-3.777, -1.78, 3.147], [-5.036, -4.451, 3.147], [-3.777, 1.78, 3.147], [-5.036, -0.89, 3.147], [-3.777, -5.341, 3.147], [-2.518, -0.89, 3.147], [-2.514, -3.562, 4.404], [-2.512, -0.003, 4.401], [-5.038, -3.564, 4.406], [-1.254, 0.891, 4.4], [-1.255, -2.672, 4.401], [-2.514, -7.122, 4.409], [-3.78, -2.673, 4.404], [-3.774, 0.885, 4.403], [-5.034, -0.002, 4.418], [-6.293, -2.67, 4.416], [-2.516, -0.894, 5.65], [-2.514, -4.454, 5.657], [-3.773, -5.341, 5.65], [-1.254, -1.784, 5.654], [-5.036, -4.453, 5.663], [-3.775, -1.782, 5.661], [-3.776, 1.773, 5.663], [-5.028, 2.665, 5.665], [-6.29, -1.781, 5.691], [-5.036, -0.898, 5.69], [-2.519, 0.001, 6.891], [-1.251, 0.885, 6.895], [-3.785, -2.666, 6.914], [-1.258, -2.678, 6.905], [-2.511, -3.566, 6.904], [-5.032, -3.559, 6.918], [-3.778, 0.885, 6.928], [-7.546, -3.563, 6.93], [-5.042, 0.0, 6.969], [-6.286, -2.676, 6.972], [-2.525, -0.882, 8.126], [-3.761, -5.352, 8.131], [-1.271, -1.77, 8.127], [-5.02, -4.459, 8.151], [-2.495, -4.469, 8.154], [-3.763, 1.788, 8.172], [-3.798, -1.764, 8.173], [-5.039, 2.647, 8.179], [-6.283, -1.791, 8.291], [-5.047, -0.88, 8.307], [-2.531, -3.545, 9.337], [-3.728, -6.233, 9.365], [-3.762, -2.68, 9.371], [-2.549, -0.01, 9.363], [-1.304, -2.589, 9.381], [-4.978, -3.633, 9.428], [-3.697, 0.954, 9.455], [-0.05, -0.086, 9.463], [-5.052, 0.208, 9.662], [-6.29, -2.884, 9.69], [-2.57, -4.316, 10.512], [-2.673, -0.909, 10.53], [-3.602, -5.265, 10.544], [-3.665, -1.9, 10.562], [-4.826, -4.532, 10.595], [-1.51, -1.668, 10.578], [-3.298, 1.681, 10.651], [-0.44, -0.809, 10.751], [-6.3, -2.598, 11.114], [-5.175, 0.01, 11.192], [-4.93, -1.696, 11.85], [-1.924, -3.218, 11.882], [-2.866, -6.458, 11.999], [-4.4, 1.532, 12.024], [-2.256, 1.041, 14.025], [-3.521, -2.537, 14.084], [-6.031, -3.726, 14.061], [-1.042, -1.363, 14.084], [-2.228, -4.885, 14.138], [-4.76, -0.16, 14.238], [-5.395, -1.97, 16.231], [-4.139, -4.314, 16.145], [-0.375, 0.424, 16.162], [-4.106, 1.638, 16.213], [-2.89, -0.746, 16.194], [-1.624, -3.114, 16.212], [-5.99, -3.726, 18.316], [-2.246, 1.018, 18.315], [-0.984, -1.332, 18.317], [-4.746, -0.165, 18.317], [-3.508, -2.541, 18.316], [-2.264, -4.918, 18.316], [-4.1, 1.636, 20.42], [-2.884, -0.747, 20.437], [-1.618, -3.115, 20.422], [-5.389, -1.97, 20.402], [-4.133, -4.316, 20.488], [-0.369, 0.422, 20.471]]}}], "run_times": ["structure search with the learned potential PET-MAD, 3 runs (155 to 218 atoms): 1,184 to 1,457 s each on 16 vCPUs (AMD EPYC).", "r²SCAN relaxation in our DFT code (218 atoms): 195 s on 16 vCPUs (AMD EPYC).", "r²SCAN single point in our DFT code (218 atoms): 296 s on 16 vCPUs (AMD EPYC)."]}